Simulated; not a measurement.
{"formula": "Sc5Mg2Ir2Au", "space_group": "P4/mbm", "property": "orbital make-up of the electronic states", "method": {"name": "r²SCAN, with Löwdin's projections of the states", "program": "our DFT code", "known_error": "In our tests on 61 crystals, our DFT code and VASP agreed within 0.05 eV on a centre and 1 point on a share nine times in ten, but another choice of orbitals often changes a share by 10 to 60% of itself, and typically moves a centre by 0.1 eV, or by 0.3 for an early metal's d and 0.7 for a metal's p."}, "notes": ["Our DFT code projects the states on free atoms' orbitals, made orthogonal by Löwdin's method, and our own script averages over energy, so counts and shares are approximate.", "A shell's centre is the mean energy of the middle 80% of its filled states, over all its element's atoms, and its marks are the means around their 10% and 90% points. Its count includes its share of the bonds, so a formally empty shell has one too.", "Energies are from the Fermi level, and states are counted down to −12 eV, or −17 for Sc 3d. A shell may have gaps between its marks, so its centre is a mean and needn't be a level. Weight in a distant band can pull a mark far out, and the centre too.", "Densities of states are of both spins, and are converged to about 5%, except beside narrow peaks and in dips. Those at the Fermi level are averaged over about 0.1 eV, so beside a steep edge they take in its tail.", "The rest of the states lies in shells that aren't named, such as most elements' outer s, or in no orbital, as between the atoms. Most metals' empty p shells aren't projected on, so their neighbours' counts and shares take in part of that weight.", "The d shell of Sc is wide enough to take in part of the neighbours' states, so its weight in the filled states and at the Fermi level can be too high.", "These states are calculated without spin–orbit coupling, which would split Au 5d and Ir 5d."], "structure": {"cell": {"a": 10.987, "c": 3.487}, "sites": [["Sc", "2c", 0, 0.5, 0.5], ["Sc", "8j", 0.0726, 0.2014, 0.5], ["Mg", "4g", 0.1741, 0.6741, 0], ["Ir", "4g", 0.3686, 0.8686, 0], ["Au", "2a", 0, 0, 0]], "relaxed_in": "r²SCAN", "starting_structure": "a calculated one from the Alexandria database"}, "values": {"filled_shells": {"Sc 3d": {"electrons_per_atom": 1.9, "centre_eV": -2.0, "lower_mark_eV": -4.4, "upper_mark_eV": -0.2}, "Ir 5d": {"electrons_per_atom": 8.2, "centre_eV": -2.9, "lower_mark_eV": -3.8, "upper_mark_eV": -1.8}, "Au 5d": {"electrons_per_atom": 9.6, "centre_eV": -5.29, "lower_mark_eV": -5.7, "upper_mark_eV": -4.6}}, "states_at_the_fermi_level_per_eV_per_atom": 0.92, "mean_states_per_eV_per_atom_in_ranges_from_the_fermi_level": {"−1.5 to 0 eV": 0.54, "−0.3 to 0 eV": 0.89, "0 to 0.3 eV": 0.78, "0 to 1.5 eV": 0.81}, "shares_at_the_fermi_level_percent": {"Sc 3d": 60, "Ir 5d": 6, "Au 5d": 1, "the rest": 33}, "states_at_the_fermi_level_per_eV_per_atom_of_its_element": {"Sc 3d": 1.1, "Ir 5d": 0.29, "Au 5d": 0.1}}, "ground_state": {"method": "r²SCAN", "program": "our DFT code", "energy_above_hull_meV_per_atom": 86, "magnetic_order": "none"}, "notes_on_the_results": {"notes": ["Within 1.5 eV of the Fermi level the density of states, per eV and atom and averaged over about 0.1 eV, is highest (1.04) at −0.10 eV. Within 1.5 eV of the Fermi level it is lowest (0.33) at −1.25 eV."]}, "run_times": {"this_property": ["Our DFT code, r²SCAN single point with density of states (20 atoms, 160 k-points, 684-point k-mesh for the density of states): 60 s on 16 vCPUs (Intel Xeon)."]}}